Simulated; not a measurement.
{"material": "amorphous As₃₂Ge₁₈Se₃₁S₁₉", "family": "infrared chalcogenide glasses", "design": {"base": "As", "second": "Ge", "second_percent": 18, "third": "S", "third_percent": 19, "fourth": "Se", "fourth_percent": 31}, "nominal_atomic_percent": {"As": 32.0, "Ge": 18.0, "S": 19.0, "Se": 31.0}, "method": "One cell of this glass, which learned potentials quenched from the melt and DFT then relaxed. One cell's values scatter about the glass's. The melts were cooled under a load, which was chosen to bring six trial glasses near their measured densities. So fast a quench leaves more disorder than a real glass has, and the composition may really crystallise or unmix. VASP then calculated the cells in r²SCAN+rVV10 at one k-point, without spin. A cell counts as relaxed if no force is over 0.15 eV/Å. A learned potential proposes how the ions follow a strain or a field, and directions in which it slides are pinned. That can leave one cell's modulus a fifth too high. The moduli are Voigt's averages, an upper bound. Neighbours are counted within 0.4 Å of the sum of their covalent radii but not across four-membered rings, and their means are over the atoms. The mean bond length averages each kind of bond's median. The formation energy is from the elements' crystals and molecules, whose runs had their own cutoff and k-meshes, with no correction. The electrons' responses are plain r²SCAN's. The spectrum is of independent electrons on a finer mesh, with the empty bands raised by HSE06's shift. Tauc's line is fitted where α is 100,000 to 400,000 per cm. The index is at 1550 nm, from that spectrum alone. The index leaves out the defects' absorption, below the Tauc gap or under 0.25 eV in r²SCAN. A nearly gapless cell's index can be a fifth from the others'.", "check_against_measurements": {"summary": "Against measurements on chalcogenide films and glasses, this method's mean error, and its root-mean-square error in a change, were: density 3% low and 4% (32 cases, and 1 with no value); Young's modulus 14% low and 20% (32 cases); index 7% high and 11% (18 cases); dielectric constant κ 4% high and 24% (8 cases, and 2 with no value); Tauc gap 22% low and 29% (27 cases). Over amorphous materials of all sorts, they were 1% high and 2% for 50 bond lengths, and 1% high and 13% for 53 coordination numbers. Between like materials the Tauc gap did no better than predicting no change. There were too few cases to judge dielectric constant κ. No formation energy or thermal conductivity was compared.", "properties": {"density": {"bar": "met", "least_change_taken_as_resolved": "10%"}, "Young's modulus": {"bar": "missed, with an error in a change of 20%, against a bar of 13% and 44% for predicting no change", "least_change_taken_as_resolved": "22%"}, "refractive index": {"bar": "missed, with an error in a change of 11%, against a bar of 3.5% and 22% for predicting no change", "least_change_taken_as_resolved": "13%"}, "mean bond length": {"bar": "missed, with an error in a change of 2.7% among films, against a bar of 2% and 22% for predicting no change", "least_change_taken_as_resolved": "4%"}, "mean coordination number": {"bar": "missed, with an error in a change of 13% (15% among films), against a bar of 10% and 69% for predicting no change", "least_change_taken_as_resolved": "17%"}}, "failed": {"Tauc gap, between like materials": "an error in a change of 29%, against a bar of 9% and 24% for predicting no change"}}, "atoms_in_the_cell": {"As": 32, "Ge": 18, "S": 19, "Se": 31}, "density_g_per_cm3": 4.006, "youngs_modulus_gpa": 18.93, "mean_coordination": 2.66, "mean_bond_length_angstrom": 2.379, "formation_energy_ev_per_atom": -0.109, "bulk_modulus_gpa": 14.884, "shear_modulus_gpa": 7.349, "failures": [], "structure_from_the_learned_potential": {"cubic_cell_side_angstrom": 14.084, "positions_angstrom": {"As": [[13.062, 11.548, 7.927], [0.022, 10.965, 4.68], [0.696, 12.073, 12.341], [8.667, 6.913, 5.844], [13.966, 9.591, 12.111], [5.585, 13.46, 11.407], [9.133, 13.325, 5.875], [12.633, 0.202, 13.715], [10.574, 3.642, 13.901], [1.028, 12.179, 6.602], [12.884, 2.671, 13.805], [7.33, 10.958, 13.637], [7.076, 2.694, 13.21], [7.165, 10.855, 2.089], [13.683, 3.314, 11.555], [0.645, 1.23, 10.819], [9.523, 6.78, 9.517], [7.822, 3.512, 5.739], [8.392, 9.436, 6.072], [6.675, 1.815, 1.463], [3.586, 2.811, 9.658], [12.267, 10.057, 6.092], [1.944, 7.117, 2.876], [6.229, 12.593, 3.757], [6.754, 4.158, 2.279], [0.917, 14.011, 0.275], [13.852, 8.283, 6.879], [0.861, 5.484, 1.358], [7.59, 4.947, 0.084], [6.078, 13.088, 13.814], [4.025, 4.984, 0.637], [13.025, 13.605, 11.385]], "Ge": [[8.787, 3.492, 3.438], [6.254, 9.26, 4.797], [2.161, 4.635, 8.623], [3.185, 7.766, 10.083], [3.606, 10.593, 10.459], [4.263, 13.383, 2.332], [11.668, 4.941, 5.051], [1.164, 4.155, 5.796], [5.444, 1.658, 7.372], [1.133, 0.808, 4.349], [5.971, 7.78, 7.921], [8.155, 13.995, 8.894], [10.677, 4.675, 11.668], [11.513, 1.129, 4.059], [9.271, 1.721, 6.495], [10.584, 8.454, 12.144], [10.477, 10.299, 0.965], [13.93, 9.02, 0.491]], "S": [[5.011, 11.164, 4.971], [3.944, 6.173, 2.641], [2.754, 5.493, 6.616], [7.761, 6.276, 7.841], [5.992, 2.264, 5.249], [12.604, 10.572, 1.557], [9.253, 2.038, 12.998], [9.576, 12.559, 7.957], [3.099, 9.002, 11.956], [8.64, 5.188, 10.858], [9.066, 1.922, 8.694], [3.428, 9.405, 8.558], [6.303, 13.691, 7.692], [7.149, 9.691, 7.921], [2.238, 5.783, 13.643], [11.839, 10.308, 12.012], [0.279, 0.274, 6.322], [9.633, 1.419, 2.885], [13.789, 5.319, 4.5]], "Se": [[10.966, 6.657, 6.552], [5.672, 6.244, 13.499], [11.372, 13.064, 5.018], [4.063, 11.961, 0.401], [13.036, 6.798, 0.839], [5.274, 6.675, 9.913], [9.838, 8.111, 0.295], [1.523, 9.274, 5.539], [13.862, 9.51, 8.949], [2.047, 1.27, 12.791], [2.302, 12.944, 3.627], [13.463, 1.441, 2.807], [10.494, 5.106, 3.024], [2.085, 12.396, 10.389], [5.033, 7.465, 5.753], [0.144, 3.562, 7.843], [7.959, 13.751, 11.207], [1.956, 9.165, 1.536], [11.718, 3.161, 10.184], [9.351, 10.767, 3.028], [4.268, 1.562, 1.576], [11.957, 6.715, 11.269], [8.792, 8.795, 10.638], [5.872, 3.302, 9.01], [6.126, 8.77, 2.458], [2.454, 2.767, 4.351], [11.547, 2.601, 6.056], [9.502, 11.916, 13.577], [5.862, 11.208, 10.624], [1.31, 6.386, 10.039], [3.14, 1.379, 7.787]]}}, "structure_relaxed_by_dft": {"cubic_cell_side_angstrom": 14.1, "positions_angstrom": {"As": [[13.401, 11.734, 8.416], [13.664, 10.559, 5.145], [0.468, 12.512, 11.605], [8.831, 7.419, 5.297], [0.024, 9.371, 12.699], [5.743, 13.502, 11.426], [8.942, 13.231, 6.054], [12.572, 0.478, 13.085], [10.625, 3.856, 13.987], [1.069, 11.899, 6.62], [12.922, 2.805, 13.854], [7.231, 10.808, 13.615], [7.156, 2.715, 13.208], [6.95, 10.72, 2.043], [13.822, 3.914, 11.813], [1.024, 2.046, 10.898], [10.183, 6.964, 9.439], [7.798, 3.299, 5.711], [8.166, 9.829, 5.824], [6.703, 1.67, 1.422], [3.736, 3.026, 9.59], [11.919, 10.315, 6.936], [1.953, 6.829, 3.212], [6.015, 12.491, 3.689], [6.784, 3.971, 2.329], [0.74, 13.822, 13.768], [13.144, 8.296, 7.724], [0.854, 5.253, 1.585], [7.588, 4.926, 0.172], [6.091, 12.99, 13.84], [3.965, 4.921, 0.665], [13.31, 0.41, 10.709]], "Ge": [[8.857, 3.329, 3.493], [5.981, 9.309, 4.791], [2.214, 4.633, 8.421], [3.431, 7.909, 9.821], [3.664, 10.769, 10.365], [4.093, 13.309, 2.249], [11.575, 5.205, 5.604], [1.023, 3.938, 5.67], [5.476, 1.678, 7.337], [0.952, 0.492, 4.229], [6.428, 7.679, 7.76], [8.296, 0.021, 9.081], [10.775, 5.005, 11.784], [11.389, 0.802, 4.098], [9.369, 1.622, 6.568], [10.779, 8.775, 12.102], [10.379, 10.02, 0.999], [13.801, 8.737, 0.894]], "S": [[4.657, 11.151, 4.841], [3.978, 5.986, 2.732], [2.763, 5.224, 6.336], [8.33, 6.495, 7.395], [6.076, 1.908, 5.178], [12.33, 10.111, 2.036], [9.383, 2.224, 12.97], [9.566, 12.552, 8.138], [3.244, 9.057, 11.75], [8.878, 5.587, 10.753], [9.267, 1.979, 8.784], [3.5, 9.652, 8.42], [6.344, 13.808, 8.029], [7.185, 9.772, 7.835], [2.143, 5.841, 13.853], [12.185, 10.454, 12.576], [0.227, 14.003, 6.253], [9.573, 1.239, 2.856], [13.595, 4.852, 4.382]], "Se": [[11.155, 7.79, 5.218], [5.646, 6.173, 13.565], [11.036, 12.721, 4.967], [3.992, 11.954, 0.264], [12.97, 6.467, 1.197], [5.557, 6.816, 9.787], [9.684, 7.983, 0.007], [0.613, 8.499, 5.88], [14.081, 9.703, 9.471], [2.124, 1.504, 12.968], [2.038, 12.701, 3.269], [13.243, 0.815, 2.679], [10.404, 5.042, 3.362], [2.556, 12.864, 10.44], [4.988, 7.465, 5.88], [0.189, 3.473, 7.842], [8.134, 13.84, 11.404], [1.776, 8.958, 2.057], [11.958, 3.577, 10.319], [9.096, 10.531, 2.98], [4.288, 1.497, 1.592], [12.21, 6.991, 11.357], [9.418, 9.109, 10.171], [5.929, 3.605, 8.581], [5.861, 8.679, 2.476], [2.311, 2.417, 4.32], [11.592, 2.22, 5.982], [9.43, 11.726, 13.646], [5.983, 11.278, 10.587], [1.549, 6.499, 9.795], [3.189, 1.418, 7.866]]}}, "run_times": ["melt and quench on a learned NEP in LAMMPS, and an anneal on PET-MAD-S 1.6, 6 runs (100 atoms): 1,008 to 1,292 s each on 4 vCPUs (AMD EPYC).", "r²SCAN+rVV10 relaxation in VASP, 6 runs (100 atoms): 331 to 1,889 s each on 16 vCPUs (AMD EPYC, Intel Xeon).", "r²SCAN response to a field in VASP, 4 runs (100 atoms): 1,175 to 2,021 s each on 16 vCPUs (AMD EPYC, Intel Xeon).", "r²SCAN+rVV10 force constants in VASP, 4 runs (100 atoms): 351 to 1,100 s each on 16 vCPUs (AMD EPYC, Intel Xeon).", "r²SCAN+rVV10 elastic constants in VASP, 6 runs (100 atoms): 642 to 1,239 s each on 16 vCPUs (AMD EPYC, Intel Xeon).", "HSE06 levels in VASP, 4 runs (100 atoms): 134 to 193 s each on 16 vCPUs (AMD EPYC).", "r²SCAN optical spectrum in VASP, 4 runs (100 atoms): 520 to 685 s each on 16 vCPUs (AMD EPYC, Intel Xeon)."]}